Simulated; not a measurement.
{"formula": "Ca2Cu6P5", "space_group": "I4/mmm", "property": "electron–phonon coupling and superconductivity", "method": {"name": "Harmonic phonons and their coupling to the electrons by linear response in r²SCAN, without spin–orbit coupling, and then the isotropic Eliashberg equations, with an assumed μ* of 0.13, the conventional value (arXiv:cond-mat/9604124), which we take at the phonons' root mean square energy", "program": "dft", "known_error": "In our tests on 39 superconductors it gave 0.3 to 5.5 times the measured transition temperature, and typically 1.3 times, on 20 its λ was typically 1.5 times the value inferred from experiment, and a few metals that hardly superconduct, or don't, got transitions of up to 12 K."}, "notes": ["The mesh of phonons stands for a supercell 12 Å wide. The electrons' smearing of 0.4 eV, with which the phonons were calculated, can hide a weak charge-density wave. For the sums over the Fermi surface, the phonons and their coupling were interpolated onto a much denser mesh.", "Our own script gets the gap at 0 K, which is Δ and not 2Δ, from the isotropic transition by Mitrović's fit, the coherence length from that gap, and the penetration depth from λ and the plasma energy, as means over directions for a crystal without defects."], "caution": "Some of these results are doubtful; see the notes after them.", "structure": {"cell": {"a": 3.984, "c": 24.501}, "sites": [["Ca", "4e", 0, 0, 0.149], ["Cu", "4d", 0, 0.5, 0.25], ["Cu", "8g", 0, 0.5, 0.0536], ["P", "2a", 0, 0, 0], ["P", "4e", 0, 0, 0.3024], ["P", "4e", 0, 0, 0.3944]], "relaxed_in": "r²SCAN", "starting_structure": "a calculated one from the Materials Project"}, "values": {"electron_phonon_coupling_lambda": 0.5, "lambda_by_the_element_that_moves": {"Ca": 0.03, "Cu": 0.32, "P": 0.15}, "three_lowest_branches_share_of_lambda_percent": 52, "most_strongly_coupled_share_of_the_zone_that_gives_half_of_lambda_percent": 15, "superconducting_temperature_K": 0.67, "superconducting_temperature_at_other_mu_star_K": {"0.10": 1.2, "0.16": 0.35}, "superconducting_temperature_anisotropic_K": 2.4, "superconducting_temperature_by_mcmillans_formula_K": 0.83, "superconducting_temperature_by_allen_and_dynes_formula_K": 0.85, "superconducting_gap_meV": 0.1, "gap_spread_percent": 210, "london_penetration_depth_nm": 79, "coherence_length_nm": 760, "sommerfeld_coefficient_with_phonon_enhancement_mJ_per_K2_per_mol_of_formula_units": 8.0, "states_of_both_spins_at_fermi_level_per_eV_per_atom": 0.17, "plasma_energy_eV": 3.1, "root_mean_square_fermi_speed_1e6_m_per_s": 0.55, "coupling_weighted_logarithmic_mean_phonon_energy_meV": 10, "coupling_weighted_root_mean_square_phonon_energy_meV": 17, "lambda_times_mean_square_phonon_energy_meV2": 150, "phonon_energy_below_which_half_of_lambda_lies_meV": 7.9, "highest_phonon_energy_meV": 52}, "measured": ["The measured resistivity is about 9 μΩ cm, at room temperature, by a four-probe method, on a polycrystal (Li et al., arXiv:1509.02508, 2015).", "The measured Sommerfeld coefficient is 5.64 mJ/K² per mole of formula units, from 1.8 to 10 K, from the heat capacity, on a polycrystal (Li et al., arXiv:1509.02508, 2015).", "A measured resistivity includes scattering by defects, and in a magnet by spins.", "A measured coefficient includes the enhancement of the electrons' mass by phonons and by spin fluctuations.", "Measured: Sommerfeld coefficient 0.434 mJ/(K² mol of atoms) (from 1.8 to 10 K, from the heat capacity, on a polycrystal)."], "ground_state": {"method": "r²SCAN", "program": "dft", "energy_above_hull_meV_per_atom": 1, "magnetic_order": "none"}, "notes_on_the_results": {"notes": ["The anisotropic transition temperature is from equations that let the gap vary over the Fermi surface, and follow the density of states away from the Fermi level. At a quarter of that temperature, the middle 90% of the states at the Fermi level have gaps of 0.05 to 0.48 meV, a spread of 208% of their mean.", "With an eighth of the points on the mesh for the Fermi surface, λ comes out 2% lower, and the transition within 0.1 K. The full mesh's density of states is within 3% of the converged one. The phonons' own mesh wasn't refined. The phonons were calculated directly at none of the wavevectors that would double the primitive cell, so an instability there could be missed.", "The anisotropic transition temperature is over three times the isotropic one. It and the gaps' spread may rest on the coupling between a few states, which the mesh may not resolve."]}, "run_times": {"this_property": ["r²SCAN single point, 2 runs (13 atoms): 10 s (49 k-points) and 24 s (484 k-points) on 4 vCPUs (AMD EPYC).", "r²SCAN relaxation (13 atoms, 200 k-points, 3 steps): 7 s on 16 vCPUs (AMD EPYC).", "r²SCAN DFPT electron–phonon coupling with its ground state, Boltzmann resistivity and Eliashberg equations (13 atoms, 243 k-points, 9-point q-mesh, 4,608-point fine k- and q-mesh): 64 min on 60 vCPUs (Intel Xeon).", "Together these used 64 vCPU-hours."]}}